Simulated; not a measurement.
{"formula": "RbMnAuS2", "space_group": "Cmme", "property": "band gap", "method": {"name": "HSE06, without phonons or spin–orbit coupling, but for the values that name the coupling", "program": "dft", "known_error": "In our tests on eight chalcogenides of divalent manganese, HSE06 missed the measured gap by 0.3 eV on average, and was about 1 eV too narrow in the one oxide."}, "notes": ["Whether the gap is direct is judged in the zone of the magnetic cell, which is twice as large as the crystal's primitive cell and folds its bands.", "That is with the moments along c, and is only an estimate, since a magnet's band edges may be other states in the two methods.", "The remaining notes are on the crystal's structure and ground state.", "r²SCAN+rVV10 can choose the wrong magnetic order, or give one to a crystal that really has none."], "structure": {"cell": {"a": 5.992, "b": 13.519, "c": 5.902}, "sites": [["Rb", "4g", 0, 0.25, 0.2747], ["Mn", "4a", 0.25, 0, 0], ["Au", "4d", 0, 0, 0.5], ["S", "8m", 0, 0.1109, 0.8016]], "relaxed_in": "r²SCAN+rVV10", "starting_structure": "a calculated one from the Alexandria database"}, "values": {"band_gap_eV": 2.4, "gap_type": "indirect", "least_direct_gap_eV": 2.44, "band_gap_with_spin_orbit_eV": 2.21}, "ground_state": {"method": "r²SCAN+rVV10", "program": "dft", "energy_above_hull_meV_per_atom": 0, "band_gap_eV": 1.77, "band_gap_with_spin_orbit_eV": 1.58, "magnetic_order": "antiferromagnetic"}, "notes_on_the_results": {"notes": ["The gap with spin–orbit coupling is HSE06's, less the 0.19 eV that the coupling takes from the gap in r²SCAN+rVV10 on this structure.", "The remaining notes are on the crystal's structure and ground state.", "The crystal's relaxation began in space group P2/c with 10 atoms in the primitive cell, and ended within 0.03 Å of the higher symmetry of space group Cmme."]}, "run_times": {"this_property": ["HSE06 single point with band energies (20 atoms, 18 k-points, bands at 6 k-points, spin-polarised): 96 s on 16 vCPUs (Intel Xeon)."]}}